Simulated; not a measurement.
{"formula": "NpMn2Si2", "space_group": "I4/mmm", "property": "relaxed structure and formation energy", "method": {"name": "r²SCAN", "program": "dft", "known_error": "On compounds of Pa to Cm in our tests, with or without rVV10, it missed over 50 measured formation enthalpies by 0.07 to 0.08 eV per atom and 147 volumes by 2.2% on average."}, "notes": ["A learned potential took the relaxation's first steps, and DFT finished it. No distortion of lower symmetry was looked for, except any that an order of spins or orbitals brings, so the crystal may be unstable against one.", "The values with spin–orbit coupling rest on a further run, with no atom moved and the spins started along c. All the others leave it out. With Pa to Cm we haven't tested the coupling's effect on the formation energy, which can differ much between functionals.", "The hull is built from a list of measured and predicted phases of these elements, in the same method. Most of those were relaxed by a learned potential and then loosely by DFT, which in a few left the potential's cell as it was.", "In our tests the cohesive energies of 22 transition metals missed by 0.4 eV per atom on average, and a compound carries its elements' errors in proportion.", "In our tests the cohesive energies of Th to Cm missed by up to 1 eV per atom.", "The states at the Fermi level are averaged over about 0.1 eV.", "Our list of phases has no other structure of this formula, so none was compared.", "A partly filled 5f shell has several states in r²SCAN, and a calculation can end in one that is up to 0.1 eV per atom above the lowest, with another gap and another ranking of the magnetic orders. In our tests, r²SCAN's volumes for metals with moments on uranium, plutonium or americium ran from 6% too small to 15% too large.", "The moments on neptunium are the spins alone, without the orbital moment, which opposes the spin and is usually as large or larger. The real moments on neptunium, and their order, may be quite different, and in many such metals they vanish.", "Neptunium has no stable isotope, so this crystal is radioactive.", "r²SCAN can give a metal moments that are too large, or that the real one lacks, and can choose the wrong order.", "r²SCAN's large moments on Mn made several metals' volumes over 5% too large in our tests."], "caution": "Some of these results are doubtful; see the notes after them.", "values": {"formation_energy_eV_per_atom": -0.57, "energy_above_hull_meV_per_atom": 0, "cohesive_energy_eV_per_atom": 4.6, "band_gap_eV": 0.0, "states_at_fermi_level_per_eV_per_atom": 0.28, "unenhanced_sommerfeld_coefficient_mJ_per_K2_per_mol_of_atoms": 0.67, "density_g_per_cm3": 7.89, "volume_Å3_per_atom": 16.96, "magnetic_order": "antiferromagnetic", "kind_of_order_is_decided_in_this_method": true, "net_moment_μB_per_formula_unit": 0.0, "formation_energy_with_spin_orbit_eV_per_atom": -0.553, "band_gap_with_spin_orbit_eV": 0.0, "states_at_fermi_level_with_spin_orbit_per_eV_per_atom": 0.29, "dimensions_of_bonding": 3, "is_polar": false, "nearest_neighbours_Å": {"Si–Si": 2.37, "Mn–Si": 2.47, "Np–Si": 3.09}, "neighbours": {"Np": "8 Si at 3.09 Å and 8 Mn at 3.30 Å", "Mn": "4 Si at 2.47 Å, 4 Mn at 2.85 Å and 4 Np at 3.30 Å", "Si": "1 Si at 2.37 Å, 4 Mn at 2.47 Å and 4 Np at 3.09 Å"}, "lowest_mixture_of_other_formulas": [{"formula": "Mn5Si3", "space_group": "P6_3/mcm", "share_of_atoms": 0.571, "formation_energy_eV_per_atom": -0.378, "structure_is_from": "the Materials Project"}, {"formula": "NpSi", "space_group": "Pnma", "share_of_atoms": 0.343, "formation_energy_eV_per_atom": -0.597}, {"formula": "Np2Mn3Si", "space_group": "P6_3/mmc", "share_of_atoms": 0.086, "formation_energy_eV_per_atom": -0.308, "structure_is_by_analogy": true}], "energy_above_that_mixture_meV_per_atom": -122}, "structure": {"cell": {"a": 4.029, "c": 10.446}, "sites": [["Np", "2a", 0, 0, 0], ["Mn", "4d", 0, 0.5, 0.25], ["Si", "4e", 0, 0, 0.3867]], "relaxed_in": "r²SCAN", "before_relaxation": {"source": "a calculated one from the Materials Project", "left_out_as_compressed": true, "compared_with": "the relaxed cell, which is over 3% larger"}}, "notes_on_the_results": {"notes": ["The formation energy is relative to α-Np, antiferromagnetic δ-Mn (lower in r²SCAN than its usual form) and diamond Si.", "The relaxed crystal is itself among the listed phases, one from the Materials Project, and the Materials Project or the COD lists a sample in its space group.", "In its magnetic order, a distortion strains the crystal by up to 1.5% and shifts atoms by up to 0.04 Å, which is averaged out in the structure that is given.", "It has no gap, as the valence and conduction bands overlap, by at least 0.43 eV. DFT can miss strong correlation in the 5f bands of neptunium, so the real states at the Fermi level may be quite different.", "With spin–orbit coupling it has no gap, as the valence and conduction bands overlap by at least 0.30 eV. Without it there is none, as they overlap by at least 0.43 eV. The two overlaps come from different k-points, so a change in them needn't all be the coupling's."]}, "run_times": {"relaxation_and_ground_state": ["r²SCAN single point, 23 runs (spin-polarised): from 10 s (5 atoms, 392 k-points, light settings) to 55 s (10 atoms, 196 k-points, light settings) on 4 vCPUs, summing to 8.6 min.", "r²SCAN single point, 8 runs (10 atoms, spin-polarised): from 16 s (288 k-points, light settings) to 61 s (648 k-points) on 16 vCPUs, summing to 3.7 min.", "r²SCAN relaxation, 3 runs (5 atoms, 512 k-points, spin-polarised): from 23 s (2 steps) to 2.0 min (6 steps) on 4 vCPUs, summing to 4.3 min.", "r²SCAN relaxation (10 atoms, 240 k-points, spin-polarised, 7 steps): 92 s on 16 vCPUs (Intel Xeon).", "r²SCAN single point with band energies, 3 runs (10 atoms, 648 k-points, spin-polarised): from 40 s (bands at 27 k-points) to 1.8 min (bands at 432 k-points) on 16 vCPUs (Intel Xeon), summing to 3.2 min.", "r²SCAN single point with density of states (10 atoms, 144 k-points, 1,152-point k-mesh for the density of states, spin-polarised): 23 s on 16 vCPUs (Intel Xeon).", "r²SCAN+SOC single point with density of states (10 atoms, 144 k-points, 1,152-point k-mesh for the density of states): 6.7 min on 16 vCPUs (Intel Xeon).", "r²SCAN+SOC single point with band energies (10 atoms, 144 k-points, bands at 13 k-points): 3.5 min on 16 vCPUs (AMD EPYC).", "Together these used 5.9 vCPU-hours."]}}